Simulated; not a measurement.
{"formula": "Cu2AuSi", "space_group": "Pmmm", "property": "Bader charges", "method": {"name": "r²SCAN, with Bader's analysis of the density", "program": "our DFT code", "known_error": "In our tests on over 100 crystals, our DFT code's and VASP's mean charges of an element differed by 0.01 e in the median, and by about 0.3 e at most, in perchlorates, where our DFT code's match a calculation with all the electrons."}, "notes": ["A Bader charge is not an oxidation state: in a salt it's usually smaller, and in an alloy it also counts how the atoms share the space.", "Our own script averages the atoms' charges, and gives any maximum of the density on a bond between two like atoms of a non-metal or metalloid to those atoms.", "Electrons between the atoms, as in an electride, count as an atom's unless the density has a maximum there.", "The values leave out spin–orbit coupling."], "values": {"mean_charges_e": {"Cu": 0.15, "Au": -0.55, "Si": 0.25}, "mean_basin_volumes_Å3": {"Cu": 11.2, "Au": 18.2, "Si": 13.4}}, "structure": {"cell": {"a": 2.902, "b": 3.529, "c": 5.261}, "sites": [["Cu", "2q", 0, 0, 0.2698], ["Au", "1f", 0.5, 0.5, 0], ["Si", "1h", 0.5, 0.5, 0.5]], "relaxed_in": "r²SCAN", "starting_structure": "a calculated one from the Alexandria database"}, "ground_state": {"method": "r²SCAN", "program": "our DFT code", "energy_above_hull_meV_per_atom": 98, "magnetic_order": "none"}, "notes_on_the_results": {"notes": ["The remaining notes are on the crystal's structure and ground state.", "The crystal's relaxation began in space group P2/m with 4 atoms in the primitive cell, and ended within 0.03 Å of the higher symmetry of space group Pmmm."]}, "run_times": {"this_property": ["Our DFT code, r²SCAN single point with Bader charges (4 atoms, 3,744 k-points): 18 s on 4 vCPUs (AMD EPYC)."]}}